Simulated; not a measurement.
{"formula": "MoCo2Zn2", "space_group": "Cmmm", "property": "altermagnetism and spin splitting", "method": {"name": "r²SCAN", "program": "dft", "known_error": "Its classing of a given order agreed with a second analysis for all 137 antiferromagnets in our tests, so it is as sure as the calculated order and structure."}, "notes": ["The remaining notes are on the crystal's structure and ground state.", "r²SCAN puts the magnetic metals Cr, Fe and Co too low in energy beside many of their compounds, so one that has been made can seem unstable, most of all where that element is among its competing phases.", "r²SCAN can give a metal moments that are too large, or that the real one lacks, and can choose the wrong order."], "structure": {"cell": {"a": 2.71, "b": 17.982, "c": 2.74}, "sites": [["Mo", "2a", 0, 0, 0], ["Co", "4j", 0, 0.4041, 0.5], ["Zn", "4i", 0, 0.1862, 0]], "relaxed_in": "r²SCAN", "starting_structure": "a calculated one from the Alexandria database"}, "values": {"is_altermagnet": false, "largest_spin_moment_within_a_sphere_μB": 1.43}, "ground_state": {"method": "r²SCAN", "program": "dft", "energy_above_hull_meV_per_atom": 127, "magnetic_order": "antiferromagnetic"}, "notes_on_the_results": {"notes": ["In the calculated order, spins are opposed in all of the Co–Co pairs at 2.71 Å and in all at 2.74 Å. The real crystal's pattern can be another.", "It isn't an altermagnet, since a translation takes one spin's atoms to the other's, which makes the two spins' bands the same at every k-point. None of the orders that were searched is one."]}}